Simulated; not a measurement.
{"formula": "LaBi2", "space_group": "Cmmm", "property": "relaxed structure and formation energy", "method": {"name": "r²SCAN+rVV10", "program": "dft"}, "notes": ["A learned potential took the relaxation's first steps, and DFT finished it. No distortion of lower symmetry was looked for, except any that an order of spins or orbitals brings, so the crystal may be unstable against one.", "The values with spin–orbit coupling rest on a further run, with no atom moved. All the others leave it out.", "The hull is built from a list of measured and predicted phases of these elements, in the same method. Most of those were relaxed by a learned potential and then loosely by DFT, which in a few left the potential's cell as it was.", "Without spin–orbit coupling, which lowers free atoms of Tl, Pb, Bi and Po, the cohesive energy is too high.", "The states at the Fermi level are averaged over about 0.1 eV.", "A label such as Bi1 counts that element's sites, in the structure's order.", "The formation energy is relative to double hcp La and rhombohedral Bi."], "values": {"formation_energy_eV_per_atom": -0.864, "energy_above_hull_meV_per_atom": 23, "cohesive_energy_eV_per_atom": 3.97, "band_gap_eV": 0.0, "states_at_fermi_level_per_eV_per_atom": 0.44, "unenhanced_sommerfeld_coefficient_mJ_per_K2_per_mol_of_atoms": 1.04, "density_g_per_cm3": 9.68, "volume_Å3_per_atom": 31.86, "magnetic_order": "none", "formation_energy_with_spin_orbit_eV_per_atom": -0.863, "band_gap_with_spin_orbit_eV": 0.0, "states_at_fermi_level_with_spin_orbit_per_eV_per_atom": 0.45, "dimensions_of_bonding": 3, "is_polar": false, "nearest_neighbours_Å": {"Bi–Bi": 3.29, "La–Bi": 3.4}, "neighbours": {"La": "10 Bi (4 at 3.40, 4 at 3.41 and 2 at 3.82 Å)", "Bi1": "4 Bi at 3.33 Å and 4 La at 3.40 Å", "Bi2": "4 Bi at 3.33 Å and 4 La at 3.40 Å", "Bi3": "2 Bi at 3.29 Å and 6 La (4 at 3.41 and 2 at 3.82 Å)"}, "lowest_mixture_of_other_formulas": [{"formula": "LaBi", "space_group": "Fm-3m", "share_of_atoms": 0.667, "formation_energy_eV_per_atom": -1.305, "structure_is_from": "the Materials Project"}, {"formula": "Bi", "share_of_atoms": 0.333}], "energy_above_that_mixture_meV_per_atom": 6}, "structure": {"cell": {"a": 4.702, "b": 17.206, "c": 4.726}, "sites": [["La", "4i", 0, 0.3576, 0], ["Bi", "2a", 0, 0, 0], ["Bi", "2c", 0.5, 0, 0.5], ["Bi", "4j", 0, 0.183, 0.5]], "relaxed_in": "r²SCAN+rVV10", "before_relaxation": {"source": "a calculated one from the Alexandria database", "space_group": "Cmmm", "cell": {"a": 4.758, "b": 17.213, "c": 4.762}, "sites": [["La", "4i", 0, 0.3565, 0], ["Bi", "2a", 0, 0, 0], ["Bi", "2c", 0.5, 0, 0.5], ["Bi", "4j", 0, 0.182, 0.5]]}}, "notes_on_the_results": {"notes": ["The crystal lies 23 meV per atom above another structure of this formula, one from our own calculations in space group C2/m. That structure has a formation energy of −0.887 eV per atom and 32.0 Å³ per atom, and is listed with 6 atoms in its primitive cell. On its own mesh of k-points, that structure's gap is zero in r²SCAN+rVV10.", "No lower state came from starting with parallel spins."], "on_the_method": {"known_error": "On compounds with a large volume per atom in our tests, it missed measured formation enthalpies by 0.06 eV per atom and volumes by 1.7% on average. Its competing phases and elements may have used any of our builds. Put on one zero, their energies agreed within 0.13 meV per atom in nine of ten, but about one magnetic run in fifty ended in another state."}}, "run_times": {"relaxation_and_ground_state": ["The learned potential PET-MAD, first guess at the structure, which DFT may not use (6 atoms): 11 s on 4 vCPUs (AMD EPYC).", "r²SCAN+rVV10 single point, 5 runs (6 atoms): from 9 s (160 k-points, light settings) to 18 s (448 k-points) on 4 vCPUs (AMD EPYC), summing to 68 s.", "r²SCAN+rVV10 relaxation, 2 runs (6 atoms): 11 s (224 k-points, 7 steps) and 23 s (448 k-points, 9 steps) on 16 vCPUs.", "r²SCAN+rVV10 single point with band energies (6 atoms, 280 k-points, bands at 214 k-points): 9 s on 16 vCPUs (AMD EPYC).", "r²SCAN+rVV10 single point with density of states (6 atoms, 100 k-points, 800-point k-mesh for the density of states): 10 s on 16 vCPUs (AMD EPYC).", "r²SCAN+rVV10+SOC single point with density of states (6 atoms, 100 k-points, 800-point k-mesh for the density of states): 25 s on 16 vCPUs (AMD EPYC).", "Together these used 26 vCPU-minutes."]}}